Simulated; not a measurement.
{"formula": "GdPdSb", "space_group": "P6_3mc", "property": "electric field gradients and quadrupole couplings", "method": {"name": "r²SCAN", "program": "our DFT code", "known_error": "In our tests on 74 crystals, none a known magnet or with a U, 83 quadrupole couplings lay typically 10% from the measured ones, but small ones can be far off, and in four salts with nearly degenerate d orbitals Fe's Mössbauer splittings were mostly 1.6 to 3 times too large."}, "notes": ["The gradients are for atoms at rest. Vzz is the tensor's principal value of largest size. A coupling is the size of eQVzz/h, for the isotope's tabulated quadrupole moment Q (Stone, IAEA, INDC(NDS)-0833, 2021).", "Spin–orbit coupling is left out, which can move the gradients at and beside Gd and Sb. In our tests it moved some heavy elements' by next to nothing, and Bi's in Bi₂Se₃ by over half.", "The gradient at Pd is what is left of large parts that cancel. In our repeats of gradients over 0.3 × 10²¹ V/m² that passed our other checks, our DFT code's and VASP's sizes differed by over a quarter at 3 of 36 sites of Pd and 12 of 55 of Pt.", "The gradient at Gd is less sure than the known error says: in our tests on three metals, Gd's was 0.4 to 1.6 times the measured one.", "The gradients are those of the magnetic state, whose order, uneven filling of the orbitals or slight distortion can give a site a gradient or an asymmetry that the structure's symmetry forbids. Where it makes a site's atoms differ, the largest is given. An NQR line leaves out the hyperfine field of that order, which would split it.", "The remaining notes are on the crystal's structure and ground state.", "A real form can lie above another if it is made at high pressure or temperature. DFT can also misrank two forms, as r²SCAN puts rutile above anatase, and hcp Co above bcc.", "r²SCAN can choose the wrong magnetic order in a metal."], "caution": "Some of these results are doubtful; see the notes after them.", "structure": {"cell": {"a": 4.595, "c": 7.511}, "sites": [["Gd", "2a", 0, 0, 0], ["Pd", "2b", "1/3", "2/3", 0.1719], ["Sb", "2b", "1/3", "2/3", 0.7732]], "relaxed_in": "r²SCAN", "starting_structure": "a calculated one from the Materials Project"}, "values": {"sites": {"Gd": {"Vzz_1e21_V_per_m2": 2.56, "asymmetry": 0.0, "isotope": "155Gd", "quadrupole_coupling_size_MHz": 78.5, "highest_NQR_line_MHz": 39.2}, "Pd": {"Vzz_1e21_V_per_m2": 0.3, "asymmetry": 0.25, "isotope": "105Pd", "quadrupole_coupling_size_MHz": 4.77, "highest_NQR_line_MHz": 1.41}, "Sb": {"Vzz_1e21_V_per_m2": 6.09, "asymmetry": 0.02, "Vzz_axis": "along c (towards a neighbouring Pd)", "isotope": "121Sb", "quadrupole_coupling_size_MHz": 80.0, "highest_NQR_line_MHz": 24.0}}}, "ground_state": {"method": "r²SCAN", "program": "our DFT code", "energy_above_hull_meV_per_atom": 43, "magnetic_order": "antiferromagnetic", "kind_of_order_is_decided_in_this_method": false}, "notes_on_the_results": {"notes": ["Among the atoms of Sb, Vzz lies along 2 different directions.", "By Löwdin's projections, Sb's p orbital along the axis of Vzz holds 1.23 electrons, and the two across it 1.28 each on average. These counts move charge from anions to cations, so they compare only between sites with like neighbours, and to about 0.03 electron. In our tests an imbalance of under 0.2 electron followed the gradient poorly.", "At Gd and Pd, a coarser mesh of k-points may change the gradient by up to a quarter, or by 0.04 × 10²¹ V/m² where it is small.", "The remaining notes are on the crystal's structure and ground state.", "The crystal lies 43 meV per atom above another structure of this formula, one built by analogy with a form of YPdSb, in space group F-43m.", "The magnetic order is undecided, since the lowest states are too close to rank with confidence."]}, "run_times": {"this_property": ["Our DFT code, r²SCAN single point with electric field gradients, 2 runs (12 atoms, spin-polarised): 72 s (320 k-points) and 1.9 min (672 k-points) on 16 vCPUs (AMD EPYC).", "Our DFT code, r²SCAN single point (12 atoms, 504 k-points, spin-polarised): 1.9 min on 16 vCPUs (AMD EPYC).", "Together these used 81 vCPU-minutes."]}}